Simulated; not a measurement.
{"formula": "SrSnO3", "space_group": "Cmcm", "property": "point defect", "of": {"defect": "Sn vacancy"}, "method": {"name": "r²SCAN supercell at one k-point, searched from several starting structures in PBEsol, corrected for its size, and set against HSE06's band edges", "program": "VASP 6.6.1, with our DFT code for the band edges and the permittivity, and pydefect 0.10.1 for the correction", "known_error": "This sort of defect wasn't checked systematically, but donors' levels deeper than 0.1 eV were 0.4 eV from measured ones on average, and anion vacancies' 0.6 eV, and localised holes were up to 0.8 eV too deep; formation energies were 0.5 eV off for Schottky and Frenkel pairs, nearly all in halides, and a like calculation of neutral oxygen vacancies was 0.8 eV off."}, "notes": ["Charges from +4 to −4 were calculated, in a supercell of 50 atoms whose images lie 9.5 Å apart. There, at one mean-value k-point, away from Γ, VASP relaxed 74 defect structures with PBEsol, and then, with r²SCAN, the best at each charge that the defect held. A relaxation stops, often at its first step in the second functional, once it is predicted to gain under 4 meV more in the first or 8 meV in the second, and that gain is counted. One that runs out of steps may have up to 50 meV left. The size correction (after Kumagai and Oba) uses a static permittivity of 11.0 to 13.3 by axis.", "The remaining notes are on the crystal's structure and ground state.", "The gap in r²SCAN is typically 20 to 30% too narrow, by our tests."], "caution": "Some of these results are doubtful; see the notes after them.", "structure": {"cell": {"a": 3.187, "b": 10.78, "c": 7.706}, "sites": [["Sr", "4c", 0, 0.2562, 0.25], ["Sn", "4a", 0, 0, 0], ["O", "4c", 0, 0.9337, 0.25], ["O", "8f", 0, 0.3748, 0.5489]], "relaxed_in": "r²SCAN", "starting_structure": "a calculated one from the Alexandria database"}, "values": {"host_band_gap_eV": 4.13, "stable_charges": null, "transition_levels": [{"charges": "+2/+1", "above_valence_band_eV": 1.22, "below_conduction_band_eV": 2.91}, {"charges": "+1/0", "above_valence_band_eV": 1.36, "below_conduction_band_eV": 2.77}, {"charges": "0/-1", "above_valence_band_eV": 1.9, "below_conduction_band_eV": 2.23}, {"charges": "-1/-2", "above_valence_band_eV": null, "below_conduction_band_eV": null}, {"charges": "-2/-3", "above_valence_band_eV": null, "below_conduction_band_eV": null}, {"charges": "-3/-4", "above_valence_band_eV": 2.9, "below_conduction_band_eV": 1.23, "kind": "hole localised at the defect"}], "formation_energy_with_fermi_level_at_valence_band_top_eV": {"+2": 4.0, "+1": 5.22, "0": 6.58, "-1": 8.48, "-2": null, "-3": 12.54, "-4": 15.45}, "formation_energy_with_fermi_level_in_mid_gap_eV": null, "growth_for_these_energies": {"favours_the_defect": "most", "chemical_potentials_from_elements_at_0_K_eV": {"Sn": -3.55}, "in_equilibrium_with": ["the phases into which the crystal would decompose, in its place", "O₂ gas at 1000 K and 1 bar", "solid Sr₃Sn₂O₇ from the Materials Project", "solid Sr₂Sn₃O₈ (structure by analogy)"]}, "opposite_growth": {"chemical_potentials_from_elements_at_0_K_eV": {"Sn": 0.0}, "in_equilibrium_with": ["the phases into which the crystal would decompose, in its place", "elemental Sn"], "adds_to_formation_energy_eV": 3.55}, "unpaired_electrons": {"+2": 0, "+1": 1, "0": 0, "-1": 1, "-2": 0, "-3": 1, "-4": 0}, "capture_of_a_carrier": {"charge_before": 0, "captures": "electron", "zero_phonon_line_eV": 2.23, "relaxation_energy_eV": 1.32, "mean_phonon_energy_meV": 48, "huang_rhys_factor": 27.4, "classical_barrier_to_nonradiative_capture_eV": 0.15, "emission_peak_if_radiative_eV": 0.91, "emission_width_at_300_K_eV": 0.7}}, "ground_state": {"method": "r²SCAN", "program": "our DFT code", "energy_above_hull_meV_per_atom": 68, "magnetic_order": "none"}, "notes_on_the_results": {"notes": ["Aligned by the mean electrostatic potential, HSE06's valence-band top lies 0.84 eV below r²SCAN's, and its conduction-band bottom 0.14 eV above r²SCAN's, whose gap is 3.15 eV with the supercell's settings. These values leave out spin–orbit coupling, which hardly changes the ground state's gap. Unless it is said below, a deep level stays put while those edges move, so its depth changes by that edge's shift.", "The charges' crossing (−1/−4) lies 2.32 eV above the valence-band top. At the level (−3/−4) the hole is localised on a single O (one with 1 Sn and 3 Sr neighbours). Its energy is taken from the orbital that it empties, in the distorted cell with that orbital filled, since r²SCAN would spread it out, and moves with the valence-band top from r²SCAN to HSE06.", "At a charge of −4, its 6 nearest O (at first 2.05 to 2.12 Å away) move about 0.3 Å outwards. At a charge of −1, with one unpaired electron and 61% of the atoms' spin on one O, one O atom nearby moves 3.0 Å, into the empty site, and then has 1 O at 1.38 Å. At a charge of 0, one O atom nearby moves 2.8 Å, into the empty site, and then has 1 O at 1.36 Å. At a charge of +1, with one unpaired electron and 68% of the atoms' spin on two O, one O atom nearby moves 2.7 Å, into the empty site, and then has 1 O at 1.33 Å. At a charge of +2, one O atom nearby moves 1.8 Å, into the empty site, and then has 2 O at 1.44 to 1.54 Å, while one other O atom moves 1.5 Å towards the site, and 4 atoms have between them formed 3 O–O bonds of 1.41 to 1.54 Å. At a charge of −3 the defect has the localised hole. 84% of its orbital is on one O. The O's bond to Sn, of 1.96 Å, lengthens by 0.11 Å, and its 3 bonds to Sr, of 2.40 to 3.02 Å, change by between −0.12 and +0.23 Å. The O moves 0.21 Å relative to those neighbours.", "At a charge of −2 it or the atoms near it can rearrange, but the best such structure that was found misses being stable by 0.26 eV where it comes nearest: one O atom nearby moves 1.4 Å, and then has 1 O at 1.51 Å.", "These energies put the crystal 29 meV per atom above its competing phases of other formulas, which is within the functional's error, so it is taken as level with them, which narrows the chemical potentials' range or fixes them.", "At a charge of 0 the defect can capture an electron from the conduction-band bottom, which frees 2.23 eV. The atoms then move, by 3.4 amu^½ Å in mass-weighted distance, and give 1.32 eV to phonons, so the emission peaks at 0.91 eV. Of that relaxation, 0.36 eV is the correction for the cell's size, mostly for the ions' polarisation beyond it. The motion and its forces are only those within the cell. By the forces that set off that motion, the phonons' mean energy is 48 meV, and so the Huang–Rhys factor is 27. That makes the band 0.60 eV wide at half its height in the cold, and 0.70 eV at 300 K. The two states' parabolas cross 0.15 eV up, which is the classical barrier to capture without light. Any error in HSE06's gap passes into these energies. Stiff modes rule the phonons' mean energy, so the Huang–Rhys factor is a lower bound. In our tests in GaN, this method's emission peaks were 0.15 to 0.9 eV too low.", "At a charge of −2 or above, the vacancy's holes can bond the anions around it in many ways. So further starting structures brought those anions together, or moved one towards the empty site. The most promising new structures, if any, were also relaxed in r²SCAN, and count where it finds them clearly lower. A still lower one isn't ruled out. The spin isn't settled, since with no unpaired electrons the charge of +4 lies only about 0.11 eV higher than with two.", "These further numbers aren't settled. A state at a charge of +3 isn't counted, since this method can't put a further, loosely held hole on the same footing as the trapped first one. If it is counted, then by r²SCAN's own states, at +4, +3, +2, +1, 0, −1, −2, −3 and −4, without the trapped one, (+4/+3) lies 0.28 eV above the valence-band top, and (+3/+2) lies 0.63 eV above the valence-band top.", "At a charge of +4, but for the move of the valence-band top to HSE06's, holes are bound hardly more deeply than in the perfect crystal, if at all, and may lie on the host. So that charge isn't counted. The closed shell at a charge of −2 came out unstable beside a stable open one, from whose structure it wasn't started. So a lower form or spin of it may have been missed, and its energy and levels aren't settled. That charge may be the lowest in mid-gap, so the energy there isn't settled. By this method a hole also traps itself in the perfect crystal, by 0.78 eV, so no more than the rest of its depth binds it to the defect. Whether a charge more positive than +2 is stable isn't known, since that turns on an energy that this method can't give.", "These numbers aren't settled, and are only for information. The charges that came out stable are +4, +2, +1, 0, −1, −3 and −4. With the Fermi level at the valence-band top, the formation energy came out at 3.10 eV at a charge of +4 and 10.77 eV at −2. Counted from the valence-band top, the runs put the level (+4/+2) at 0.45 eV and the level (−1/−3) at 2.03 eV. In mid-gap the formation energy came out at 6.35 eV.", "O₂ is taken as no richer than at 1000 K and 1 bar, and all else is at 0 K. With the Fermi level less than 0.27 eV below the conduction-band bottom its energy is below zero, so it would form until it had pushed the Fermi level back.", "The size correction reaches 4.5 eV, so the energy at a charge of −2 and −4 is less sure. The charge +1 is stable by only 0.07 eV, which is within this method's error, so it may not be stable at all. Each charge's spin was chosen at a k-point that splits degenerate levels, and in PBEsol unless another came close there, so a higher one may be the true one. Only the nearest neighbours are listed, so longer bonds may be left out. HSE06 often makes so wide a gap too narrow, by a few tenths of an eV or, in the widest, by over 2 eV, so levels may lie further from one edge or both than is given, and one just inside the true gap may be missed. The edges' error also passes into the formation energies of charged states, and of those with a shallow or localised carrier.", "The remaining notes are on the crystal's structure and ground state.", "The crystal lies 68 meV per atom above another structure of this formula, a measured one (COD 9014162) in space group Pnma."]}, "run_times": {"this_property": ["Our DFT code, r²SCAN single point (10 atoms, 80 k-points): 4 s on 4 vCPUs (AMD EPYC).", "Our DFT code, HSE06 single point with band energies (10 atoms, 48 k-points, bands at 1 k-point): 31 s on 16 vCPUs (Intel Xeon).", "Our DFT code, r²SCAN single point with band energies (10 atoms, 144 k-points, bands at 4 k-points): 9 s on 4 vCPUs (Intel Xeon).", "Our DFT code, r²SCAN DFPT Γ-point phonons, permittivity and Born charges with their ground state (10 atoms, 80 k-points, further k-points of its own for the field's response): 31 s on 16 vCPUs (Intel Xeon).", "pydefect, finite-size charge corrections, 79 runs: 1 to 3 s each on 4 vCPUs, summing to 2.5 min.", "Its runs, timed or not, include those on the perfect crystal, and any on an element, but not those behind its hull of competing phases."]}}